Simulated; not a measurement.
{"formula": "Ba6Fe25S27", "space_group": "P-4m2", "property": "magnetic ground state among collinear orders", "method": {"name": "r²SCAN", "program": "dft", "known_error": "On insulators without a U in our tests, it told rightly whether a magnet has a net moment or is an antiferromagnet in 124 of 135, missed measured ordered moments by 0.4 μB on average, and gave an order to 9 of 22 that really have none. Its competing phases and elements may have used any of our builds. Put on one zero, their energies agreed within 0.13 meV per atom in nine of ten, but about one magnetic run in fifty ended in another state."}, "notes": ["The moments are spins alone, and a site's is that within a sphere whose radius is about 0.4 of its atom's shortest bond.", "A label such as Fe1 counts that element's sites, in the structure's order.", "r²SCAN's large moments can open a gap in a chalcogenide or pnictide of Fe, Co or Ni that is really a metal, as FeSe is, though a real gap may also be over twice as wide.", "r²SCAN puts the magnetic metals Cr, Fe and Co too low in energy beside many of their compounds, so this crystal's energy above the hull may be too high."], "caution": "Some of these results are doubtful; see the notes after them.", "structure": {"cell": {"a": 10.348, "c": 10.442}, "sites": [["Ba", "2e", 0, 0, 0.2006], ["Ba", "4j", 0.3038, 0, 0.4999], ["Fe", "1b", 0.5, 0.5, 0], ["Fe", "8l", 0.1279, 0.371, 0.1327], ["Fe", "8l", 0.1275, 0.3735, 0.8701], ["Fe", "8l", 0.3756, 0.3758, 0.6243], ["S", "1d", 0, 0, 0.5], ["S", "2f", 0.5, 0.5, 0.2294], ["S", "2g", 0, 0.5, 0.2655], ["S", "2g", 0, 0.5, 0.735], ["S", "4j", 0.2447, 0, 0.9993], ["S", "4k", 0.2322, 0.5, 0.5001], ["S", "4k", 0.2558, 0.5, 0.0017], ["S", "8l", 0.2283, 0.229, 0.7288]], "relaxed_in": "r²SCAN", "starting_structure": "a measured one from the Crystallography Open Database"}, "values": {"magnetic_order": "ferrimagnetic", "kind_of_order_is_decided_in_this_method": true, "net_moment_μB_per_formula_unit": 24.0, "magnetisation_T": 0.25, "site_moments_μB": {"Fe1": -3.21, "Fe3": 2.98, "Fe2": -2.96, "Fe4": 3.09, "S2": 0.1, "S8": 0.03, "S4": 0.14, "S3": -0.13, "S6": 0.14}, "list_of_orders": [{"order": "the ground state's order (spins opposed in 2/9 of the Fe–Fe pairs at 2.66 Å, 2/3 at 3.56 Å and 1/3 at 4.45 Å)", "energy_meV_per_magnetic_atom": -79}, {"order": "spins opposed in 1/3 of the Fe–Fe pairs at 2.66 Å, 2/3 at 3.56 Å and 1/3 at 4.45 Å", "energy_meV_per_magnetic_atom": -74}, {"order": "spins opposed in none of the Fe–Fe pairs at 2.66 Å, 2/3 at 3.56 Å and 2/3 at 4.45 Å", "energy_meV_per_magnetic_atom": -59}, {"order": "spins opposed in 1/3 of the Fe–Fe pairs at 2.66 Å, 2/3 at 3.56 Å and all at 4.45 Å", "energy_meV_per_magnetic_atom": -52}, {"order": "parallel spins", "energy_meV_per_magnetic_atom": 0}, {"order": "spins opposed in all of the Fe–Fe pairs at 2.66 Å, 2/3 at 3.56 Å and 1/3 at 4.45 Å", "energy_meV_per_magnetic_atom": 165}]}, "ground_state": {"method": "r²SCAN", "program": "dft", "energy_above_hull_meV_per_atom": 34}, "notes_on_the_results": {"notes": ["By their coarse meshes of k-points, the list's energies can be several meV off.", "Its volume ends 5% larger than in the measured structure from which it began, which is beyond the usual error.", "The crystal's structure is within 0.1 Å of space group P4/mmm.", "The crystal's relaxation began in space group Pm-3m with 58 atoms in the primitive cell, and didn't keep that symmetry.", "Spins are parallel out to 2.67 Å, and opposed in all of the Fe2–Fe3 pairs at 2.74 Å and in all at 3.58 Å.", "This is the lowest state found from 95 collinear starts. The list's distances and energies, per Fe, are from rougher runs with fewer k-points, on one structure close to the final one. With the two compared states relaxed and with the full k-points, this state lies 64 meV per Fe below parallel spins. The list leaves out further states, from −37 up."]}}